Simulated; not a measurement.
{"formula": "Zn2MnPuO6", "space_group": "C2/c", "property": "electric field gradients and quadrupole couplings", "method": {"name": "r²SCAN+U (U = 1.7 eV on Mn and 1 eV on Pu)", "program": "dft", "known_error": "In our tests on 74 crystals, none a known magnet or with a U, 83 quadrupole couplings lay typically 10% from the measured ones, but small ones can be far off, and in four salts with nearly degenerate d orbitals Fe's Mössbauer splittings were mostly 1.6 to 3 times too large."}, "notes": ["The gradients are for atoms at rest. Vzz is the tensor's principal value of largest size. A coupling is the size of eQVzz/h, for the isotope's tabulated quadrupole moment Q (Stone, IAEA, INDC(NDS)-0833, 2021). A site's number counts its element's sites in the structure's order.", "Spin–orbit coupling is left out, which can move the gradients at and beside Pu. In our tests it moved some heavy elements' by next to nothing, and Bi's in Bi₂Se₃ by over half.", "The gradients are those of the magnetic state, whose order, uneven filling of the orbitals or slight distortion can give a site a gradient or an asymmetry that the structure's symmetry forbids. Where it makes a site's atoms differ, the largest is given. An NQR line leaves out the hyperfine field of that order, which would split it.", "The remaining notes are on the crystal's structure and ground state.", "In our tests on oxides, the gap in r²SCAN with a U missed measured ones by 0.5 eV on average, and was about as often too wide as too narrow.", "r²SCAN+U can choose the wrong magnetic order, or give one to a crystal that really has none."], "caution": "The crystal's structure or ground state is in some doubt; see the notes after the results.", "structure": {"cell": {"a": 10.111, "b": 9.374, "c": 5.379, "beta": 102.96}, "sites": [["Zn", "8f", 0.1959, 0.0928, 0.3263], ["Mn", "4e", 0, 0.4118, 0.25], ["Pu", "4e", 0, 0.7751, 0.25], ["O", "8f", 0.1097, 0.2533, 0.1219], ["O", "8f", 0.1022, 0.4144, 0.5961], ["O", "8f", 0.1368, 0.0809, 0.6409]], "relaxed_in": "r²SCAN+U (U = 1.7 eV on Mn and 1 eV on Pu)", "starting_structure": "a calculated one from the Alexandria database"}, "values": {"sites": {"Zn": {"Vzz_1e21_V_per_m2": 1.49, "asymmetry": 0.6, "isotope": "67Zn", "quadrupole_coupling_size_MHz": 4.41, "highest_NQR_line_MHz": 1.25}, "Mn": {"Vzz_1e21_V_per_m2": 4.86, "asymmetry": 0.15, "Vzz_axis": "at 23° to its shortest bond (to O)", "isotope": "55Mn", "quadrupole_coupling_size_MHz": 38.8, "highest_NQR_line_MHz": 11.6}, "Pu": {"Vzz_1e21_V_per_m2": null}, "O1": {"Vzz_1e21_V_per_m2": -5.33, "asymmetry": 0.28, "isotope": "17O", "quadrupole_coupling_size_MHz": 3.3, "highest_NQR_line_MHz": 0.974}, "O2": {"Vzz_1e21_V_per_m2": 3.39, "asymmetry": 0.67, "isotope": "17O", "quadrupole_coupling_size_MHz": 2.1, "highest_NQR_line_MHz": 0.585}, "O3": {"Vzz_1e21_V_per_m2": -5.55, "asymmetry": 0.12, "isotope": "17O", "quadrupole_coupling_size_MHz": 3.44, "highest_NQR_line_MHz": 1.03}}}, "ground_state": {"method": "r²SCAN+U", "program": "dft", "energy_above_hull_meV_per_atom": 176, "magnetic_order": "antiferromagnetic"}, "notes_on_the_results": {"notes": ["In 10²¹ V/m², Vzz comes out as −18.4 (asymmetry 0.70) at Pu. That isn't given as a value, since the f shell may be partly filled, and this calculation can't be relied on for which of its orbitals are filled.", "By Löwdin's projections, Mn's d orbitals hold 5.02 electrons, and dxy + dx²−y² − (dxz + dyz)/2 − dz² is +0.34, with z along the axis of Vzz. These counts move charge from anions to cations, so they compare only between sites with like neighbours, and to about 0.03 electron. A positive imbalance makes Vzz more positive, but uneven p orbitals, which aren't counted, often outweigh it.", "The remaining notes are on the crystal's structure and ground state.", "The ground state's moments on plutonium are the spins alone, without the orbital moments that spin–orbit coupling brings. The real moments on plutonium, and their order, may be quite different, or they may vanish.", "The electrons with a U may settle in several states, and this is the lowest that a search found in this cell."]}, "run_times": {"this_property": ["r²SCAN+U single point with electric field gradients (20 atoms, 144 k-points, spin-polarised): 1.9 min on 16 vCPUs (Intel Xeon).", "r²SCAN+U single point (20 atoms, 144 k-points, spin-polarised): 1.9 min on 16 vCPUs (Intel Xeon).", "Together these used 61 vCPU-minutes."]}}